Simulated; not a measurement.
{"film": "amorphous Ga₂O₃", "defect": "one H in an oxygen vacancy", "method": "Plane-wave PAW DFT in VASP 6.6.1, with the potentials In_d, Ga_d_GW, Zn, O and H, at 450 eV, in a periodic amorphous cell of about 72 metal atoms, made self-consistent at the one k-point (¼, ¼, ¼). Each run begins with a rough one in PBEsol, which in a charged cell gives a BRMIX warning, as it starts from neutral atoms. Every run is a single point at a structure that r²SCAN relaxed in our DFT code, in a cell that a learned potential had quenched. A defect's structure is a minimum from a search about one site. It needn't be the lowest there, nor its charge the stable one. The cell has one defect for about 100 O, and a uniform background cancels any charge. Its O are matched to the perfect film's by the least movement, which also names any vacant site, and a distance from the defect is from the nearest of that site and its H. r²SCAN and LAK are meta-GGAs, and HSE06 is a screened hybrid. A hyperfine coupling, as ESR or ENDOR sees it, is between the cell's one unpaired electron and a nucleus, with the atoms at rest, scalar relativity and no spin–orbit coupling. It has an isotropic (Fermi contact) part and a dipolar one, and its principal values include both. The core's polarisation is included for O, and left out for the metals. The nuclear g-factors are 5.586 for ¹H, −0.758 for ¹⁷O, 1.231 for ¹¹⁵In, 1.344 for ⁶⁹Ga and 0.350 for ⁶⁷Zn, from PySCF's table. An atom's spin is that within its own sphere, so the atoms' spins add up to less than one, and H's small sphere holds only about 37% of a neutral H atom's. The spread is the share of the atoms over which the spin lies, by the participation ratio of their spins' sizes. The pattern's standard deviation is that in field of all the ESR lines together, resolved splittings included, from the couplings of all the cell's In, Ga and H, taken as those isotopes, over all directions, at a g of 2 and in a much greater field. It isn't one line's width, and where one nucleus gives most of it, ESR may see separate lines. In, Ga and Zn count as bonded to O within 2.65, 2.35 and 2.5 Å, and to H within 2.45, 2.2 and 2.25, and H to O within 1.3.", "film's_making": "The film is modelled by 8 cubic, periodic and stoichiometric cells of 180 atoms, with no surface and no hydrogen of their own. A learned potential cooled each from a melt, at 10 K/ps from 1,900 to 700 K, at no pressure. r²SCAN relaxed the cells to zero pressure, though a cube keeps a shear stress of about 1 GPa, and aged them: it put a vacancy (neutral, and +2) or a proton at each O, or a hydride beside each metal atom, relaxed, undid that and relaxed again, and kept any form that was over 0.04 eV lower with no O–O or metal–metal bond. A wider search can still find lower ones. A sputtered or ALD film isn't made so, and its structure may differ.", "known_errors": "Such a form is almost never the stable one, and many sites have none. Of about 2,100, 99% lay over the mean of the two neighbouring charges in HSE06, and a neutral H atom by 1.7 to 3.2 eV. In eight small radicals in r²SCAN, each element's largest principal values were on average within 3% of those of PySCF with all electrons. In another, whose spin lies in a p orbital of O, r²SCAN's isotropic part there was 50% too large, and HSE06's 4%. At a Zn with spin in its d shell, the core's term that is left out can exceed the isotropic coupling. In six defects' cells in r²SCAN, four k-points moved the largest isotropic coupling by at most 3%, though in three the gap closed, so a larger cell, which wasn't tried, might not hold the electron so. LAK's and HSE06's values are at r²SCAN's structure, and would differ at their own. No second code has repeated a film.", "lab_check": "Against the largest principal values at ten nuclei, of interstitial Zn in ZnSe, H in CaF₂, muonium in MgO and the radicals ZnH, GaO and InO, HSE06's median miss was 5%, with eight within 30%, which passes our bars of 15% and three quarters. r²SCAN's was 5%, and LAK's 6%. But the only Ga and In among them, in GaO and InO, were 46 and 68% too small in HSE06, 30 and 44% in r²SCAN, and 10 and 12% in LAK. We found no measured coupling of a vacancy, or in a film.", "series": "Hyperfine couplings: single H atoms in oxygen vacancies in amorphous Ga₂O₃", "cell": {"name": "cell 6, site 144, from a later search", "atoms_with_no_defect": "Ga72 O108", "side_Å": 12.91, "film's_density_g/cm³": 5.26}, "charge": "0", "hydrogen_is": "H on metal", "metals_about_the_vacant_site_in_the_perfect_film": "Ga3", "electrons": "one more than O²⁻, OH⁻, H⁻ and H₂ need", "spin's_spread": {"r²SCAN": 0.022, "LAK": 0.022, "HSE06": 0.02}, "atom_with_the_most_spin_in_its_sphere": {"r²SCAN": "Ga 17", "LAK": "Ga 17", "HSE06": "Ga 17"}, "nuclei,_which_are_any_H_and_the_atoms_with_the_most_spin_or_contact_density": [{"nucleus": "¹H of atom 179", "neighbours_(and_how_many_O_each_metal_has)": "Ga at 1.56 Å (3 O); nearest O at 2.41 and 2.62 Å", "spin_in_s,_p_and_d": {"r²SCAN": "0.001 0.000 0.000", "LAK": "0.001 0.000 0.000", "HSE06": "0.001 0.000 0.000"}, "isotropic_coupling_MHz": {"r²SCAN": 4.7, "LAK": 4.2, "HSE06": 3.3}, "principal_values_MHz": {"r²SCAN": [3.7, 3.8, 6.5], "LAK": [3.2, 3.4, 6.0], "HSE06": [2.4, 2.5, 5.2]}}, {"nucleus": "⁶⁹Ga of atom 17", "neighbours": "O at 1.86, 1.89 and 1.92 Å; nearest metal Ga at 2.82 Å", "from_the_defect_Å": 3.09, "in_the_perfect_film": "O at 1.88, 1.91, 1.91, 1.96 and 2.00 Å; nearest metal Ga at 2.76 Å", "moved_from_there_Å": 1.41, "spin_in_s,_p_and_d": {"r²SCAN": "0.188 0.115 0.005", "LAK": "0.193 0.114 0.003", "HSE06": "0.195 0.114 0.008"}, "isotropic_coupling_MHz": {"r²SCAN": 3753, "LAK": 3904, "HSE06": 3853}, "principal_values_MHz": {"r²SCAN": [3680, 3683, 3897], "LAK": [3826, 3828, 4058], "HSE06": [3779, 3781, 4001]}}, {"nucleus": "¹⁷O of atom 89", "neighbours_(and_how_many_O_each_metal_has)": "Ga at 1.89 Å (3 O), Ga at 1.89 Å (4 O), Ga at 1.97 Å (5 O)", "from_the_defect_Å": 2.98, "in_the_perfect_film": "Ga at 1.84 Å (4 O), Ga at 1.88 Å (5 O), Ga at 1.90 Å (4 O)", "moved_from_there_Å": 0.11, "spin_in_s,_p_and_d": {"r²SCAN": "0.008 0.071 0.000", "LAK": "0.008 0.073 0.000", "HSE06": "0.008 0.069 0.000"}, "isotropic_coupling_MHz": {"r²SCAN": -72, "LAK": -73, "HSE06": -73}, "principal_values_MHz": {"r²SCAN": [-57, -57, -101], "LAK": [-59, -59, -101], "HSE06": [-58, -58, -102]}}, {"nucleus": "¹⁷O of atom 77", "neighbours_(and_how_many_O_each_metal_has)": "Ga at 1.85 Å (4 O), Ga at 1.85 Å (4 O), Ga at 1.92 Å (3 O)", "from_the_defect_Å": 3.68, "in_the_perfect_film": "Ga at 1.85 Å (4 O), Ga at 1.87 Å (4 O), Ga at 1.91 Å (5 O)", "moved_from_there_Å": 0.17, "spin_in_s,_p_and_d": {"r²SCAN": "0.018 0.049 0.000", "LAK": "0.018 0.053 0.000", "HSE06": "0.019 0.048 0.000"}, "isotropic_coupling_MHz": {"r²SCAN": -174, "LAK": -169, "HSE06": -177}, "principal_values_MHz": {"r²SCAN": [-164, -164, -195], "LAK": [-159, -160, -189], "HSE06": [-167, -168, -198]}}, {"nucleus": "⁶⁹Ga of atom 9", "neighbours": "O at 1.82, 1.84, 1.85 and 1.91 Å; nearest metal Ga at 2.89 Å", "from_the_defect_Å": 3.97, "in_the_perfect_film": "O at 1.80, 1.85, 1.87 and 1.91 Å; nearest metal Ga at 2.89 Å", "moved_from_there_Å": 0.08, "spin_in_s,_p_and_d": {"r²SCAN": "0.013 0.012 0.001", "LAK": "0.012 0.011 0.001", "HSE06": "0.012 0.012 0.001"}, "isotropic_coupling_MHz": {"r²SCAN": 256, "LAK": 235, "HSE06": 227}, "principal_values_MHz": {"r²SCAN": [248, 248, 272], "LAK": [227, 227, 251], "HSE06": [219, 219, 243]}}, {"nucleus": "⁶⁹Ga of atom 71", "neighbours": "O at 1.83, 1.84, 1.85 and 1.92 Å; nearest metal Ga at 2.82 Å", "from_the_defect_Å": 7.32, "in_the_perfect_film": "O at 1.83, 1.84, 1.86 and 1.92 Å; nearest metal Ga at 2.83 Å", "moved_from_there_Å": 0.07, "spin_in_s,_p_and_d": {"r²SCAN": "0.004 0.002 0.000", "LAK": "0.003 0.002 0.000", "HSE06": "0.003 0.002 0.000"}, "isotropic_coupling_MHz": {"r²SCAN": 70.3, "LAK": 63.6, "HSE06": 58.0}, "principal_values_MHz": {"r²SCAN": [68.9, 69.1, 73.1], "LAK": [62.0, 62.2, 66.6], "HSE06": [56.6, 56.8, 60.5]}}, {"nucleus": "⁶⁹Ga of atom 0", "neighbours": "O at 1.83, 1.85, 1.85 and 1.88 Å; nearest metal Ga at 2.82 Å", "from_the_defect_Å": 5.21, "in_the_perfect_film": "O at 1.83, 1.85, 1.86 and 1.88 Å; nearest metal Ga at 3.01 Å", "moved_from_there_Å": 0.1, "spin_in_s,_p_and_d": {"r²SCAN": "0.002 0.001 0.003", "LAK": "0.001 -0.001 0.003", "HSE06": "0.002 0.001 0.003"}, "isotropic_coupling_MHz": {"r²SCAN": 48.5, "LAK": 31.2, "HSE06": 39.6}, "principal_values_MHz": {"r²SCAN": [45.0, 45.4, 55.2], "LAK": [27.7, 28.0, 37.9], "HSE06": [35.7, 36.1, 46.9]}}], "ESR_pattern's_standard_deviation_mT": {"whole": {"r²SCAN": 150.4, "LAK": 156.3, "HSE06": 154.3}, "without_the_nucleus_that_adds_most": {"r²SCAN": 11.2, "LAK": 10.1, "HSE06": 9.8}}, "run_times": ["r²SCAN single point with spin, and hyperfine couplings, in VASP (180 atoms): 1,216 s on 16 vCPUs (AMD EPYC).", "LAK single point with spin, and hyperfine couplings, in VASP (180 atoms): 1,088 s on 16 vCPUs (Intel Xeon).", "HSE06 single point with spin, and hyperfine couplings, in VASP (180 atoms): 3,283 s on 32 vCPUs (Intel Xeon)."]}